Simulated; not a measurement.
{"formula": "V2CrZn", "space_group": "P4/mmm", "property": "relaxed structure and formation energy", "method": {"name": "r²SCAN", "program": "dft", "known_error": "On magnetic metals in our tests, it missed measured formation enthalpies by 0.08 eV per atom and volumes by 2% on average. Its competing phases and elements may have used any of our builds. Put on one zero, their energies agreed within 0.13 meV per atom in nine of ten, but about one magnetic run in fifty ended in another state."}, "notes": ["A learned potential took the relaxation's first steps, and DFT finished it. No distortion of lower symmetry was looked for, except any that an order of spins or orbitals brings, so the crystal may be unstable against one.", "In our tests the cohesive energies of 22 transition metals missed by 0.4 eV per atom on average, and a compound carries its elements' errors in proportion.", "The states at the Fermi level are averaged over about 0.1 eV.", "The formation energy is relative to bcc V, antiferromagnetic bcc Cr and hcp Zn.", "Our list of phases has no other structure of this formula, so none was compared.", "r²SCAN puts the magnetic metals Cr, Fe and Co too low in energy beside many of their compounds, so one that has been made can seem unstable, most of all where that element is among its competing phases. In our tests, the formation energies of CoSb, Co₂P, Zr₂Co, HfCo₂, FeGe, FeSi and Cr₃Si lay about 0.1 to 0.2 eV per atom above measured ones, but those of Pt's alloys with Cr or Fe (CrPt₃, FePt, FePt₃ and Fe₃Pt) lay about as far below."], "caution": "Some of these results are doubtful; see the notes after them.", "values": {"formation_energy_eV_per_atom": 0.019, "energy_above_hull_meV_per_atom": 75, "cohesive_energy_eV_per_atom": 3.56, "band_gap_eV": 0.0, "states_at_fermi_level_per_eV_per_atom": 0.26, "unenhanced_sommerfeld_coefficient_mJ_per_K2_per_mol_of_atoms": 0.61, "density_g_per_cm3": 7.04, "volume_Å3_per_atom": 12.93, "magnetic_order": "antiferromagnetic", "kind_of_order_is_decided_in_this_method": true, "net_moment_μB_per_formula_unit": 0.0, "dimensions_of_bonding": 3, "is_polar": false, "nearest_neighbours_Å": {"V–Cr": 2.49, "V–Zn": 2.64}, "neighbours": {"V": "4 Cr at 2.49 Å, 4 Zn at 2.64 Å and 6 V (1 at 2.69, 4 at 2.96 and 1 at 3.21 Å)", "Cr": "8 V at 2.49 Å, 2 Zn at 2.95 Å and 4 Cr at 2.96 Å", "Zn": "8 V at 2.64 Å, 2 Cr at 2.95 Å and 4 Zn at 2.96 Å"}, "lowest_mixture_of_other_formulas": [{"formula": "V2Zn3", "space_group": "I4/mmm", "share_of_atoms": 0.417, "formation_energy_eV_per_atom": -0.134, "structure_is_from": "Alexandria"}, {"formula": "V", "share_of_atoms": 0.333}, {"formula": "Cr", "share_of_atoms": 0.25}], "energy_above_that_mixture_meV_per_atom": 75}, "structure": {"cell": {"a": 2.962, "c": 5.896}, "sites": [["V", "2g", 0, 0, 0.2282], ["Cr", "1c", 0.5, 0.5, 0], ["Zn", "1d", 0.5, 0.5, 0.5]], "relaxed_in": "r²SCAN", "before_relaxation": {"source": "a calculated one from the Alexandria database", "space_group": "P4/mmm", "cell": {"a": 2.974, "c": 5.944}, "sites": [["V", "2g", 0, 0, 0.2276], ["Cr", "1c", 0.5, 0.5, 0], ["Zn", "1d", 0.5, 0.5, 0.5]]}}, "notes_on_the_results": {"notes": ["The hull is built from a list of measured and predicted phases of these elements, in the same method. Most of those were relaxed by a learned potential and then loosely by DFT, which in a few left the potential's cell as it was. Where a further search of such a phase's structure and magnetic order ended lower and lowers the hull, that result counts.", "DFT often gives a metal weak moments that the real one lacks, so this one's may not be real.", "It has no gap, as the valence and conduction bands overlap, by at least 0.49 eV."]}, "run_times": {"relaxation_and_ground_state": ["The learned potential PET-OMat, first guess at the structure, which DFT may not use (4 atoms): 11 s on 4 vCPUs (AMD EPYC).", "r²SCAN single point, 21 runs: from 5 s (4 atoms, 192 k-points, spin-polarised) to 23 s (8 atoms, 768 k-points, spin-polarised) on 4 vCPUs (AMD EPYC), summing to 4.0 min.", "r²SCAN single point (8 atoms, 500 k-points, spin-polarised, light settings): 9 s on 16 vCPUs (AMD EPYC).", "r²SCAN relaxation, 3 runs (4 atoms, 810 k-points, 5 steps): from 9 s to 27 s (spin-polarised) on 4 vCPUs (AMD EPYC), summing to 45 s.", "r²SCAN relaxation, 3 runs: from 10 s (4 atoms, 3,872 k-points, 4 steps) to 23 s (4 atoms, 3,872 k-points, spin-polarised, 5 steps) on 16 vCPUs (AMD EPYC), summing to 45 s.", "r²SCAN single point, 2 runs (4 atoms, spin-polarised, light settings): 37 s (784 k-points) and 42 s (810 k-points) on 4 vCPUs (AMD EPYC).", "r²SCAN single point with band energies, 2 runs (4 atoms, 3,872 k-points, spin-polarised): 18 s (bands at 364 k-points) and 21 s (bands at 1,106 k-points) on 16 vCPUs (AMD EPYC).", "r²SCAN single point with band energies (4 atoms, 3,872 k-points, bands at 11 k-points, spin-polarised): 30 s on 4 vCPUs (AMD EPYC).", "Together these used 52 vCPU-minutes."]}}